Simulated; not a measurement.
{"title": "Selective deposition: binding and first reactions of nPrCOOH [butanoic acid] on bare Ru(0001)", "notation": "A star marks what is bound to the surface.", "series": [{"series": "Selective deposition: nPrCOOH [butanoic acid] on each surface", "what_changes": "the surface"}, {"series": "Selective deposition: each inhibitor on bare Ru(0001)", "what_changes": "the inhibitor"}], "method": {"slab": "The slab was cut from the bulk crystal, with 4 atomic layers. The lowest 2 are held at the bulk's places. For this record DFT relaxed all but the 32 held atoms of the slab's 64 (Ru₆₄), in a periodic cell of 10.79 by 10.79 Å at 120° (1.01 nm²) that is 27.5 Å high.", "dft": "Plane-wave PAW DFT, with a cutoff of 540 eV (around which the plane waves fade out), a 3×3 mesh of k-points shifted from Γ by 0.5 and 0.5 of a step, Gaussian smearing of 0.2 eV and a dipole correction. Each gas is one molecule in a box, at the same cutoff. Structures were converged on r²SCAN+rVV10's own forces, to 0.03 eV/Å unless a doubt says otherwise, by our optimiser, in which a learned potential only chooses the next point. Each energy is then a single point with a search for lower electronic states, magnetic ones included. The values in optB88-vdW, rev-vdW-DF2 and RPBE are such single points on r²SCAN+rVV10's structures, and not those methods' own minima or saddles. RPBE has no dispersion term, so can put a state that dispersion binds, as it does a large adsorbed molecule, far too high.", "search_for_poses": "Poses of the whole molecule were proposed by the learned potential PET-MAD-S 1.6.0 and another learned potential, from 240 starts and by brief heating. DFT relaxed 6 of the lowest. The bound state is the lowest that stayed whole, of those and of the reactions' own starts, and a lower one may exist.", "search_for_reactions": "The sorts of reaction were chosen by rule, from the molecule's groups and the face's sites. Each was searched with the potential PET-MAD (PET-MAD-S 1.6, learned from r²SCAN without spin), with D3(BJ) added, from many docked starts at a few sites of each kind and from the lowest poses, by climbing from half-made bonds and by driving them. DFT followed the likeliest paths of the likeliest sorts, going by their tops and by how firmly their products are held. A product is its own path's, and a lower one may lie at another site. A saddle has a negative curvature in DFT, and was followed down on both sides. No barrier was searched for between the gas, the bound state and a path's own start. A lower path, or another reaction altogether, may exist.", "warnings": "The optimiser's points go through the program's interface for dynamics, which can warn of a trajectory's energy whenever the search jumps to an unrelated structure. A real change of electronic state at a given structure shows against its single point, and is then listed as a doubt.", "states": "All of these are r²SCAN+rVV10's, unless a key names another method. An atom's number is its place in the cell, and a bonded neighbour is any atom within about 1.3 times the sum of the covalent radii, which at a saddle can be a mere contact. Energies count from the surface before the step, with any arriving gas far away. An imaginary wavenumber is from DFT's curvature along a direction that the optimiser's model gave, so its size is a lower limit. Where a molecule has no bound empty level, its LUMO is a state of its box. A d band's centre is taken from 10 eV below the Fermi level to 5 eV above. The dipole is the whole cell's, and is positive where its positive end is on top. Lists of vibrations hold the other atoms still, and so can give a smaller imaginary one. Positions are those of the molecule and the atoms that hold it, with the vacuum along +z."}, "known_errors": ["This method's transition states missed our check against measurements: r²SCAN+rVV10 put 18 of 19, mostly of small molecules on silicon and metals, lower against the gas than experiments do, and was off by 0.38 eV on average (76% of their mean size, or 3.7 decades in a rate at 250 °C), and rev-vdW-DF2 by 0.30 eV (59%). A second check judged r²SCAN+rVV10's mean errors by pass marks that we fixed beforehand. Its measurements are mostly of small molecules, and its desorptions mostly of weakly bound ones, near 200 K. The 55 free-energy barriers to desorption from metals were 22% off, mostly too high, which passes, but is no better than guessing one value for all (rev-vdW-DF2 was 30% off, mostly too low, and misses). Without Au and Ag r²SCAN+rVV10's error is 32%, which would miss. The 31 on bare oxides and graphite were 18% off, which passes (rev-vdW-DF2 was 29% off, and misses). The 20 prefactors of desorption were 1.5 decades off, mostly too high, which only just passes, but is no better than guessing one value for all. The 16 free-energy barriers to a first reaction on metals were 26% off, mostly too low, which misses (rev-vdW-DF2 was 26% off, mostly too low, and misses). The 14 free-energy barriers to a layer's decomposition on metals were 51% off, mostly too high, which misses, and is no better than guessing one value for all (rev-vdW-DF2 was 50% off, and misses). The worst was four times too high, in a perfect layer that left its fragments no free site, and 3 more layers gave no value. The 10 chances that a precursor reacts at a collision were 4.2 decades off, too high in 8, which misses, and is no better than guessing one value for all (rev-vdW-DF2 was 4.0 decades off, too high in 8, and misses). About half of those references are our estimates from the dose that saturates a face, whereas the calculation is for its best site. The 12 chances that H₂ or CH₄ reacts at a collision with a metal were 1.6 decades off, too high in 12, which passes (rev-vdW-DF2 was 1.0 decades off, too high in 10, and passes). The 43 full layers' densities were 27% off, which misses. On metals the outcome was right for 42 of 43 molecules that react on heating, and 18 of 27 that leave whole, which misses. Another 5 of its slowest cases hadn't ended. No rate was checked for a precursor of Mo, Ru or Hf, on a native oxide, or for any precursor on a layer.", "In r²SCAN+rVV10, 39 bound states moved by 0.02 eV on average (1% of the binding), and by 0.2 eV at most. The tops of 34 fastest reactions moved by 0.11 eV (11% of the barrier): four were lower by 0.1 to 0.5 eV, and three were higher, the worst by 0.8 and 1.2 eV. Once a slower reaction's top fell by 0.5 eV, which made it the fastest. Both searches share their potentials and their rules for sites, so they can miss the same path.", "Outside the rates, energies are electronic ones, extrapolated to no smearing, with no zero-point, thermal or entropy terms and no spin–orbit coupling. They hold for this slab and coverage, and the slab's size wasn't varied for this case.", "The face is one ideal slab, without steps, defects or impurities other than any that its description names, and it carries one such molecule in each cell.", "These are calculated steps on ideal slabs, and no forecast of whether or where a film grows, even where the methods agree. A rule that we built on such steps called 22 of 50 published cases of selective deposition rightly (44%), where always saying “no selectivity” gets 25."], "binding": {"value": {"quantity": "adsorption energy, which is negative where it binds. With its sign turned it's the barrier to desorption, if none lies in the way of adsorption", "eV": {"r²SCAN+rVV10": -1.27, "optB88-vdW": -1.12, "rev-vdW-DF2": -1.04, "RPBE": -0.06}, "agreement": "The slab's 3 methods with dispersion agree on the sign, and span 0.23 eV, or 18% of r²SCAN+rVV10's value. RPBE, without dispersion, has the same sign as r²SCAN+rVV10."}, "relaxed_poses_above_the_lowest_in_r²SCAN+rVV10_eV": "0.00, 0.01, 0.01, 0.02, 0.12, 0.15. These are the relaxations' own energies, before any search for a lower magnetic state.", "held_by": "1 bond between its O and the face's Ru", "shortest_distances_Å": {"its O to the face's Ru": 2.14}, "its_most_stretched_bond": "O–H, by 4%", "states": {"the surface alone": {"bonded_neighbours_Å": {"Ru61": "9 Ru at 2.57 to 2.70", "Ru62": "9 Ru at 2.57 to 2.70"}, "bader_charges_e": {"Ru61": -0.06, "Ru62": -0.06}, "work_function_eV": 5.15, "d_band_centres_from_the_fermi_level_eV": {"Ru61": -1.65, "Ru62": -1.65}, "dipole_e_Å": 0.02}, "the free molecule": {"bonded_neighbours_Å": {"O69": "C68 1.20", "H78": "O70 0.97"}, "bader_charges_e": {"O69": -1.23, "H78": 0.59}, "homo_lumo_gap_eV": {"r²SCAN+rVV10": 6.03}}, "the bound molecule": {"bonded_neighbours_Å": {"Ru61": "O69 2.14, 9 Ru at 2.61 to 2.73", "Ru62": "9 Ru at 2.55 to 2.73", "O69": "C68 1.24, Ru61 2.14", "H78": "O70 1.00"}, "bader_charges_e": {"Ru61": 0.15, "Ru62": -0.1, "O69": -1.23, "H78": 0.55, "sum over the atoms from the gas": -0.05}, "work_function_eV": 4.11, "dipole_e_Å": 0.6}}, "vibrations": {"method": "r²SCAN+rVV10, harmonic, with imaginary wavenumbers written as negative", "moving_atoms": "C4H8O2", "zero_point_energy_less_the_reactants_eV": -0.01, "wavenumbers_per_cm": [3103, 3097, 3073, 3046, 3037, 3023, 2971, 2956, 1630, 1486, 1476, 1466, 1462, 1416, 1399, 1358, 1325, 1270, 1235, 1204, 1109, 1088, 1048, 913, 893, 870, 780, 742, 671, 597, 472, 398, 306, 228, 175, 142, 111, 78, 64, 43, 30, 9]}, "positions_Å": "Ru61 -1.35 0.78 12.35; Ru62 -2.72 3.14 12.30; C65 0.57 3.25 16.07; C66 0.59 1.82 16.58; C67 -0.82 1.25 16.75; C68 -1.53 1.22 15.43; O69 -0.98 0.69 14.45; O70 -2.69 1.81 15.39; H71 1.58 3.64 15.93; H72 0.07 3.33 15.09; H73 0.04 3.92 16.75; H74 1.11 1.76 17.54; H75 1.15 1.18 15.88; H76 -0.77 0.22 17.11; H77 -1.41 1.83 17.46; H78 -3.05 1.79 14.45"}, "reactions": [{"sort": "scission of one of its C–H bonds", "equation": "nPrCOOH → C₄H₇O₂* + H*, by C–H scission", "reacting_bonds": {"where_the_path's_search_began": "at a C bonded to two C and two H, over one Ru atom", "bonds_to_break": ["C67–H77"], "pairs_that_the_search_drew_together": ["H77–Ru49", "C67–Ru49"]}, "outcome": "One saddle was found on the path. The product has a lower form, which a learned potential found and DFT relaxed, and the way to it wasn't calculated. The reaction energy is that form's.", "values": [{"quantity": "barrier, from the bound molecule to the highest saddle", "eV": {"r²SCAN+rVV10": 0.24, "optB88-vdW": 0.54, "rev-vdW-DF2": 0.38, "RPBE": 1.05}, "agreement": "The slab's 3 methods with dispersion span 0.30 eV, or 125% of r²SCAN+rVV10's value."}, {"quantity": "energy of the highest saddle, from the reactants apart", "eV": {"r²SCAN+rVV10": -1.03, "optB88-vdW": -0.57, "rev-vdW-DF2": -0.66, "RPBE": 0.99}, "agreement": "The slab's 3 methods with dispersion agree on the sign, and span 0.46 eV, or 45% of r²SCAN+rVV10's value. RPBE, without dispersion, has the opposite sign to r²SCAN+rVV10."}, {"quantity": "reaction energy with all the products on the surface, from the reactants apart", "eV": {"r²SCAN+rVV10": -1.86, "optB88-vdW": -1.34, "rev-vdW-DF2": -1.42, "RPBE": 0.24}, "agreement": "The slab's 3 methods with dispersion agree on the sign, and span 0.52 eV, or 28% of r²SCAN+rVV10's value. RPBE, without dispersion, has the opposite sign to r²SCAN+rVV10."}], "states": [{"state": "the path's start", "is": "a minimum", "energy_eV": -1.09, "lengths_Å": {"C67–H77": 1.21, "H77–Ru49": 1.81, "C67–Ru49": 2.4}, "bonded_neighbours_Å": {"Ru49": "H77 1.81, C68 2.32, C67 2.40, 9 Ru at 2.70 to 2.75", "C67": "H76 1.09, H77 1.21, C68 1.48, C66 1.52, Ru49 2.40", "H77": "C67 1.21, Ru49 1.81"}, "bader_charges_e": {"Ru49": 0.03, "C67": -0.03, "H77": -0.01, "sum over the atoms from the gas": -0.44}, "work_function_eV": 4.17, "dipole_e_Å": 0.55, "other_bonds_since_the_reactants": "Ru49–C68, Ru52–O70, Ru53–C68 and Ru53–O69 formed"}, {"state": "the saddle", "is": "a saddle", "energy_eV": -1.03, "lengths_Å": {"C67–H77": 1.44, "H77–Ru49": 1.69, "C67–Ru49": 2.31}, "imaginary_wavenumber_per_cm": 782, "bonded_neighbours_Å": {"Ru49": "H77 1.69, C67 2.31, C68 2.36, 9 Ru at 2.70 to 2.75", "C67": "H76 1.09, C68 1.45, C66 1.52, Ru49 2.31", "H77": "Ru49 1.69"}, "bader_charges_e": {"Ru49": 0.04, "C67": -0.06, "H77": -0.04, "sum over the atoms from the gas": -0.47}, "work_function_eV": 4.18, "dipole_e_Å": 0.55, "other_bonds_since_the_reactants": "Ru49–C68, Ru52–O70 and Ru53–O69 formed"}, {"state": "the path's end", "is": "a minimum", "energy_eV": -1.63, "lengths_Å": {"C67–H77": 2.39, "H77–Ru49": 1.83, "C67–Ru49": 2.23}, "bonded_neighbours_Å": {"Ru49": "H77 1.83, C67 2.23, 9 Ru at 2.66 to 2.79", "C67": "H76 1.09, C68 1.42, C66 1.52, Ru49 2.23", "H77": "Ru61 1.82, Ru49 1.83, Ru50 1.88"}, "bader_charges_e": {"Ru49": 0.14, "C67": -0.08, "H77": -0.24, "sum over the atoms from the gas": -0.69}, "work_function_eV": 4.3, "dipole_e_Å": 0.48, "other_bonds_since_the_reactants": "Ru50–H77, Ru52–O70, Ru53–O69 and Ru61–H77 formed"}, {"state": "the settled product", "bonded_neighbours_Å": {"Ru49": "C67 2.20, 9 Ru at 2.59 to 2.75", "C67": "H76 1.09, C68 1.43, C66 1.51, Ru49 2.20", "H77": "Ru61 1.89, Ru62 1.90, Ru57 1.90"}, "bader_charges_e": {"Ru49": 0.08, "C67": -0.1, "H77": -0.28}, "work_function_eV": 4.34, "dipole_e_Å": 0.45}], "vibrations_at_its_top": {"method": "r²SCAN+rVV10, harmonic, with imaginary wavenumbers written as negative", "moving_atoms": "C4H8O2", "zero_point_energy_less_the_reactants_eV": -0.2, "wavenumbers_per_cm": [3618, 3104, 3090, 3051, 3013, 2931, 2916, 1806, 1477, 1458, 1441, 1436, 1401, 1361, 1303, 1262, 1186, 1144, 1103, 1077, 1042, 1038, 901, 836, 774, 654, 589, 558, 540, 430, 386, 367, 324, 267, 227, 207, 149, 117, 104, 72, 52, -784]}, "positions_Å": {"the saddle": "Ru49 1.34 0.78 12.46; Ru52 2.68 -1.59 12.30; Ru53 4.07 0.81 12.32; C65 0.32 2.98 15.75; C66 1.61 2.24 15.46; C67 1.41 0.90 14.77; C68 2.63 0.23 14.36; O69 3.80 0.76 14.40; O70 2.60 -1.19 14.50; H71 0.52 3.90 16.29; H72 -0.21 3.25 14.83; H73 -0.37 2.37 16.35; H74 2.16 2.04 16.39; H75 2.28 2.86 14.85; H76 0.72 0.23 15.28; H77 0.42 1.28 13.78; H78 3.51 -1.44 14.74", "the settled product": "Ru49 1.33 0.79 12.33; Ru52 2.67 -1.59 12.31; Ru53 4.07 0.80 12.32; Ru57 6.76 0.77 12.32; Ru61 -1.36 0.77 12.32; Ru62 -2.70 3.14 12.33; C65 1.85 2.40 16.54; C66 1.57 2.32 15.04; C67 1.50 0.90 14.52; C68 2.74 0.20 14.46; O69 3.90 0.71 14.46; O70 2.67 -1.20 14.56; H71 1.87 3.44 16.87; H72 1.07 1.88 17.10; H73 2.81 1.94 16.77; H74 2.38 2.87 14.52; H75 0.63 2.84 14.80; H76 0.69 0.30 14.94; H77 -2.69 1.57 13.40; H78 3.58 -1.51 14.73"}}, {"sort": "scission of its O–H bond", "equation": "nPrCOOH → C₄H₇O₂* + H*, by O–H scission", "reacting_bonds": {"where_the_path's_search_began": "over one Ru atom", "bonds_to_break": ["O70–H78"], "pairs_that_the_search_drew_together": ["H78–Ru49", "O70–Ru49"]}, "outcome": "One saddle was found on the path. The product has a lower form, which a learned potential found and DFT relaxed, and the way to it wasn't calculated. The reaction energy is that form's.", "values": [{"quantity": "barrier, from the bound molecule to the highest saddle", "eV": {"r²SCAN+rVV10": 0.37, "optB88-vdW": 0.41, "rev-vdW-DF2": 0.39, "RPBE": 0.56}, "agreement": "The slab's 3 methods with dispersion span 0.04 eV, or 11% of r²SCAN+rVV10's value."}, {"quantity": "energy of the highest saddle, from the reactants apart", "eV": {"r²SCAN+rVV10": -0.9, "optB88-vdW": -0.7, "rev-vdW-DF2": -0.66, "RPBE": 0.5}, "agreement": "The slab's 3 methods with dispersion agree on the sign, and span 0.24 eV, or 27% of r²SCAN+rVV10's value. RPBE, without dispersion, has the opposite sign to r²SCAN+rVV10."}, {"quantity": "reaction energy with all the products on the surface, from the reactants apart", "eV": {"r²SCAN+rVV10": -2.39, "optB88-vdW": -2.08, "rev-vdW-DF2": -2.03, "RPBE": -0.83}, "agreement": "The slab's 3 methods with dispersion agree on the sign, and span 0.36 eV, or 15% of r²SCAN+rVV10's value. RPBE, without dispersion, has the same sign as r²SCAN+rVV10."}], "states": [{"state": "the saddle", "is": "a saddle", "energy_eV": -0.9, "lengths_Å": {"O70–H78": 1.3, "H78–Ru49": 1.97, "O70–Ru49": 2.55}, "imaginary_wavenumber_per_cm": 1115, "bonded_neighbours_Å": {"Ru49": "H78 1.97, 9 Ru at 2.58 to 2.75", "O70": "C68 1.29", "H78": "Ru53 1.97, Ru49 1.97"}, "bader_charges_e": {"Ru49": 0.05, "O70": -1.15, "H78": 0.2, "sum over the atoms from the gas": -0.35}, "work_function_eV": 4.24, "dipole_e_Å": 0.52, "other_bonds_since_the_reactants": "Ru53–H78 and Ru54–O69 formed"}, {"state": "the settled product", "bonded_neighbours_Å": {"Ru49": "O70 2.09, 9 Ru at 2.59 to 2.75", "O70": "C68 1.27, Ru49 2.09", "H78": "Ru53 1.89, Ru56 1.90, Ru57 1.90"}, "bader_charges_e": {"Ru49": 0.21, "O70": -1.2, "H78": -0.29}, "work_function_eV": 4.37, "dipole_e_Å": 0.44}]}], "rates": {"about": "Rates are by transition-state theory, from each named method's energies on r²SCAN+rVV10's structures, with a value for each temperature. The spread is the range of the methods' logarithms. rev-vdW-DF2 and optB88-vdW are close kin, so their agreement shows little. Gases are ideal, with their translation, rigid rotation, symmetry number and spin. Calculated vibrations are r²SCAN+rVV10's harmonic ones, of the whole molecule and of the surface's light atoms that it engages. A small imaginary one counts as real, and any under 50 cm⁻¹ is raised to that. Estimated vibrations come from a rule of ours, which turns a gas's rigid motions into soft vibrations and is fitted to calculated ones, so their prefactors are only typical ones. On 919 calculated states, most of them outside that fit, it misses the free energy's thermal part by 12% on average (about 13-fold in a rate at 280 °C), and by far more with bulky ligands, so it's shifted to match a like calculated state where there is one. Every site is taken to cover 0.2 nm², to match the calculated one, to ignore its neighbours and to trap each molecule that strikes it while it's empty. Desorption follows from that by detailed balance. “At once” marks a constant over kT/h, about 10¹³ s⁻¹, where this theory fails and no spread is given. A reaction's rate is how fast an unreacted site is converted for good, if that were its only reaction. A product can fall back until its by-product leaves, or until a further step uses it up, which is assumed to take a second. Only the time that a site spends unreacted is counted, so a rate can exceed that step's. An H atom that splits off an arriving molecule on a metal is assumed not to return. The rate includes the wait for a molecule, so it can't exceed the collisions, and methods that all reach that limit may still differ on the barrier. Tunnelling, other conformers and a weakly bound molecule's free gliding are left out, so the spread isn't the whole error. These are single steps on an ideal face, and not rates of growth.", "celsius": [150, 250, 350, 450], "gas_pressure_Pa": 10, "log10_collisions_with_a_site_per_second": [4.4, 4.4, 4.4, 4.3], "the_whole_molecule": {"vibrations": "calculated", "entropy_of_adsorption_J_per_mol_K_at_250_C_and_1_bar": -175, "desorption": {"log10_prefactor_per_second_at_250_C": 17.3, "arrhenius_activation_energy_eV_at_250_C": {"r²SCAN+rVV10": 1.21, "rev-vdW-DF2": 0.98, "optB88-vdW": 1.05}, "log10_rate_constant_per_second": {"r²SCAN+rVV10": [2.9, 5.7, 7.5, 8.9], "rev-vdW-DF2": [5.6, 7.9, 9.4, 10.4], "optB88-vdW": [4.7, 7.2, 8.8, 9.9], "spread": [2.7, 2.2, 1.9, 1.5]}}, "log10_share_of_sites_taken_if_it_did_not_react": {"r²SCAN+rVV10": [0.0, -1.3, -3.2, -4.5], "rev-vdW-DF2": [-1.2, -3.5, -5.0, -6.1], "optB88-vdW": [-0.5, -2.8, -4.4, -5.6], "spread": [1.2, 2.2, 1.8, 1.6]}}, "reactions": [{"equation": "nPrCOOH → C₄H₇O₂* + H*, by C–H scission", "note": "By r²SCAN+rVV10 at 350 °C its H could return within a second, so its rate holds only if that H is carried off.", "vibrations": "calculated", "over_its_transition_state_from_the_bound_molecule": {"log10_prefactor_per_second_at_250_C": 12.0, "arrhenius_activation_energy_eV_at_250_C": {"r²SCAN+rVV10": 0.09, "rev-vdW-DF2": 0.23, "optB88-vdW": 0.39}, "log10_rate_constant_per_second": {"r²SCAN+rVV10": [11.0, 11.2, 11.3, 11.4], "rev-vdW-DF2": [9.3, 9.8, 10.1, 10.4], "optB88-vdW": [7.4, 8.2, 8.9, 9.3], "spread": [3.6, 3.0, 2.4, 2.1]}}, "log10_reverse_rate_constant_per_second": {"r²SCAN+rVV10": [3.2, 5.1, 6.4, 7.4], "rev-vdW-DF2": [4.0, 5.8, 7.0, 7.9], "optB88-vdW": [3.9, 5.7, 6.9, 7.8], "spread": [0.8, 0.7, 0.6, 0.5]}, "log10_chance_that_a_colliding_molecule_reacts_before_it_leaves": {"r²SCAN+rVV10": [0.0, 0.0, 0.0, 0.0], "rev-vdW-DF2": [0.0, 0.0, -0.1, -0.3], "optB88-vdW": [0.0, 0.0, -0.3, -0.7], "spread": [0.0, 0.0, 0.3, 0.7]}, "log10_rate_per_site_per_second_if_it_were_the_only_reaction": {"r²SCAN+rVV10": [4.4, 4.4, 4.4, 4.3], "rev-vdW-DF2": [4.4, 4.4, 4.3, 4.0], "optB88-vdW": [4.4, 4.4, 4.1, 3.6], "spread": [0.0, 0.0, 0.3, 0.7]}}, {"equation": "nPrCOOH → C₄H₇O₂* + H*, by O–H scission", "note": "By r²SCAN+rVV10 at 450 °C its H could return within a second, so its rate holds only if that H is carried off.", "vibrations": "calculated and estimated", "over_its_transition_state_from_the_bound_molecule": {"log10_prefactor_per_second_at_250_C": 13.0, "arrhenius_activation_energy_eV_at_250_C": {"r²SCAN+rVV10": 0.2, "rev-vdW-DF2": 0.23, "optB88-vdW": 0.25}, "log10_rate_constant_per_second": {"r²SCAN+rVV10": [10.6, 11.1, 11.4, 11.6], "rev-vdW-DF2": [10.4, 10.9, 11.2, 11.5], "optB88-vdW": [10.1, 10.6, 11.0, 11.3], "spread": [0.5, 0.5, 0.4, 0.3]}}, "log10_reverse_rate_constant_per_second": {"r²SCAN+rVV10": [-3.6, -0.2, 2.2, 3.8], "rev-vdW-DF2": [-2.2, 1.0, 3.1, 4.7], "optB88-vdW": [-2.3, 0.9, 3.0, 4.6], "spread": [1.4, 1.2, 0.9, 0.9]}, "log10_chance_that_a_colliding_molecule_reacts_before_it_leaves": {"r²SCAN+rVV10": [0.0, 0.0, 0.0, 0.0], "rev-vdW-DF2": [0.0, 0.0, 0.0, 0.0], "optB88-vdW": [0.0, 0.0, 0.0, 0.0], "spread": [0.0, 0.0, 0.0, 0.0]}, "log10_rate_per_site_per_second_if_it_were_the_only_reaction": {"r²SCAN+rVV10": [4.4, 4.4, 4.4, 4.3], "rev-vdW-DF2": [4.4, 4.4, 4.3, 4.3], "optB88-vdW": [4.4, 4.4, 4.3, 4.3], "spread": [0.0, 0.0, 0.1, 0.0]}}]}, "run_times": ["placing of the adsorbate's starts, by geometry alone: 4 s on 4 vCPUs (AMD EPYC).", "relaxations with a learned potential, and not DFT, 2 runs (78 atoms): 2 to 28 s each on one shared H100.", "anneals by molecular dynamics, and relaxations with a learned potential, and not DFT, 3 runs (78 atoms): 22 to 73 s each on one shared H100.", "search for poses with the learned potential PET-MAD-S 1.6.0 and D3 (78 atoms): 1,240 s on 16 vCPUs (AMD EPYC).", "r²SCAN+rVV10 relaxation, with the learned potential PET-MAD choosing the steps, 9 runs (64 to 78 atoms): 103 to 552 s each on 16 vCPUs (AMD EPYC, Intel Xeon).", "r²SCAN+rVV10 single point, with a search for lower electronic states, 10 runs (64 to 78 atoms): 666 to 1,014 s each on 16 vCPUs (AMD EPYC).", "r²SCAN+rVV10 relaxation of a molecule in the DFT code, with the learned potential PET-MAD choosing the steps (14 atoms): 45 s on 8 vCPUs (AMD EPYC).", "r²SCAN+rVV10 single point of a molecule in the DFT code, with a search for lower electronic states (14 atoms): 43 s on 8 vCPUs (AMD EPYC).", "search for the step's paths with the learned potential PET-MAD and D3(BJ), 2 runs (78 atoms): 1,227 to 2,119 s each on 16 vCPUs (Intel Xeon).", "r²SCAN+rVV10 search for saddles and their ends in the DFT code, with the learned potential PET-MAD choosing the steps, 2 runs (78 atoms): 1,549 to 4,503 s each on 32 vCPUs (AMD EPYC, Intel Xeon).", "rev-vdW-DF2 single point, with a search for lower electronic states, 4 runs (64 to 78 atoms): 224 to 991 s each on 16 vCPUs (AMD EPYC).", "optB88-vdW single point, with a search for lower electronic states, 4 runs (64 to 78 atoms): 247 to 687 s each on 16 vCPUs (AMD EPYC, Intel Xeon).", "RPBE single point, with a search for lower electronic states, 4 runs (64 to 78 atoms): 226 to 450 s each on 16 vCPUs (AMD EPYC, Intel Xeon).", "rev-vdW-DF2 single point of a molecule in the DFT code, with a search for lower electronic states (14 atoms): 62 s on 8 vCPUs (Intel Xeon).", "optB88-vdW single point of a molecule in the DFT code, with a search for lower electronic states (14 atoms): 17 s on 8 vCPUs (AMD EPYC).", "RPBE single point of a molecule in the DFT code, with a search for lower electronic states (14 atoms): 38 s on 8 vCPUs (Intel Xeon).", "rev-vdW-DF2 single points on 3 structures in the DFT code, with a search for lower electronic states, 2 runs (78 atoms): 945 to 1,084 s each on 16 vCPUs (AMD EPYC).", "optB88-vdW single points on 3 structures in the DFT code, with a search for lower electronic states, 2 runs (78 atoms): 965 to 3,060 s each on 16 vCPUs (AMD EPYC, Intel Xeon).", "RPBE single points on 3 structures in the DFT code, with a search for lower electronic states, 2 runs (78 atoms): 963 to 2,646 s each on 16 vCPUs (AMD EPYC, Intel Xeon).", "r²SCAN+rVV10 force constants by finite differences in the DFT code, 12 runs (78 atoms): 994 to 5,993 s each on 16 vCPUs (AMD EPYC, Intel Xeon).", "r²SCAN+rVV10 force constants by finite differences in the DFT code (14 atoms): 401 s on 8 vCPUs (AMD EPYC)."]}